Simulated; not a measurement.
{"formula": "Na2ZnCl2F2", "space_group": "C2/m", "property": "spin–orbit splittings at the band edges", "method": {"name": "r²SCAN with spin–orbit coupling", "program": "dft", "known_error": "In our tests on 11 semiconductors with no atom heavier than tellurium, r²SCAN's split-off energies were typically 5% under the measured ones (in Carrier and Wei, arXiv:cond-mat/0403409), while its gaps are usually too narrow, and its spin splittings have had only one test against measurement (Sakano et al., arXiv:1205.3005)."}, "notes": ["The bands, and so the gap, were made self-consistent with spin–orbit coupling, with no atom moved.", "The crystal has an inversion, which with time reversal keeps every level twofold, so no band's spins are split.", "Coordinates of k are in the reciprocal axes of the conventional cell.", "The remaining notes are on the crystal's structure and ground state.", "The gap of a halide in r²SCAN is typically 25 to 35% too narrow, by our tests."], "values": {"r²SCAN_gap_without_the_coupling_eV": 5.1, "r²SCAN_gap_with_the_coupling_eV": 5.1, "valence_top_at": "zone-boundary point k = (1, 0, 0)", "conduction_bottom_at": "Γ", "valence_spin_splitting_meV": 0, "valence_spin_splitting_coefficient_α_eV_Å": 0, "conduction_spin_splitting_meV": 0, "conduction_spin_splitting_coefficient_α_eV_Å": 0}, "structure": {"cell": {"a": 11.881, "b": 3.638, "c": 6.473, "beta": 121.23}, "sites": [["Na", "4i", 0.2068, 0, 0.6701], ["Zn", "2a", 0, 0, 0], ["Cl", "4i", 0.4244, 0, 0.1721], ["F", "4i", 0.1716, 0, 0.2926]], "relaxed_in": "r²SCAN", "starting_structure": "a calculated one from the Alexandria database"}, "ground_state": {"method": "r²SCAN", "program": "dft", "energy_above_hull_meV_per_atom": 25, "magnetic_order": "none"}, "notes_on_the_results": {"notes": ["Without the coupling, neither edge is a threefold level that lies clear of the other bands, so no split-off energy is given."]}, "run_times": {"this_property": ["r²SCAN+SOC single point with band energies (7 atoms, 80 k-points, with a search for the band edges over many further k-points): 5 s on 16 vCPUs (AMD EPYC)."]}}